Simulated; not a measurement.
{"formula": "C36H30I2P2Pd", "space_group": "P-1", "property": "effective masses", "method": {"name": "r²SCAN+rVV10 without spin–orbit coupling or phonons, as the bare bands' conductivity masses, averaged over each edge's carriers at 300 K", "program": "The DFT code and BoltzTraP2 26.3.1"}, "notes": ["A carrier's mass is the harmonic mean over directions.", "The distance to the next band is the least at one k-point, among the states within 0.1 eV of the edge.", "A density-of-states mass gives the effective density of states at 300 K, and can lie under the conductivity mass where a band isn't parabolic.", "Spin–orbit coupling on its heavy atoms can change the masses markedly.", "Values are capped at 50 mₑ. A heavier mass is only rough, and the interpolation's noise can make it far too light.", "Coordinates of k are in the reciprocal axes of the conventional cell.", "The remaining notes are on the crystal's structure and ground state.", "In a crystal of molecules, the gap in r²SCAN+rVV10 was typically 35 to 45% narrower than by G₀W₀ in our tests.", "With spin–orbit coupling a gap in r²SCAN+rVV10 is usually too narrow, so it needn't be nearer the real one than the gap without."], "structure": {"cell": {"a": 9.355, "b": 9.204, "c": 10.74, "alpha": 70.92, "beta": 87.11, "gamma": 66.23}, "sites": [["Pd", "1a", 0, 0, 0], ["C", "2i", 0.0452, 0.4908, 0.1644], ["C", "2i", 0.0817, 0.8102, 0.3424], ["C", "2i", 0.1112, 0.9516, 0.3275], ["C", "2i", 0.1126, 0.5749, 0.2123], ["C", "2i", 0.1226, 0.6806, 0.4653], ["C", "2i", 0.137, 0.334, 0.1544], ["C", "2i", 0.1792, 0.9648, 0.433], ["C", "2i", 0.1949, 0.2011, 0.766], ["C", "2i", 0.1892, 0.6947, 0.571], ["C", "2i", 0.2172, 0.8372, 0.5548], ["C", "2i", 0.2476, 0.2269, 0.64], ["C", "2i", 0.2734, 0.4967, 0.2527], ["C", "2i", 0.2907, 0.1797, 0.872], ["C", "2i", 0.2968, 0.2569, 0.1944], ["C", "2i", 0.364, 0.3383, 0.245], ["C", "2i", 0.3932, 0.234, 0.6206], ["C", "2i", 0.4339, 0.1916, 0.8519], ["C", "2i", 0.4849, 0.2192, 0.7257], ["P", "2i", -0.0006, 0.794, 0.2007], ["H", "2i", 0.0789, 0.4525, 0.8676], ["H", "2i", 0.0802, 0.0514, 0.2326], ["H", "2i", 0.0809, 0.2743, 0.114], ["H", "2i", 0.1045, 0.5676, 0.478], ["H", "2i", 0.176, 0.241, 0.5569], ["H", "2i", 0.2016, 0.0755, 0.4192], ["H", "2i", 0.2192, 0.5946, 0.6662], ["H", "2i", 0.2529, 0.1529, 0.971], ["H", "2i", 0.2654, 0.8498, 0.6384], ["H", "2i", 0.3288, 0.5603, 0.2887], ["H", "2i", 0.3691, 0.1342, 0.187], ["H", "2i", 0.4341, 0.2526, 0.5227], ["H", "2i", 0.4024, 0.7739, 0.2903], ["H", "2i", 0.4886, 0.2798, 0.2755], ["H", "2i", 0.5058, 0.1788, 0.9342], ["I", "2i", 0.2403, 0.7795, 0.9297]], "relaxed_in": "r²SCAN+rVV10", "starting_structure": "a measured one from the Crystallography Open Database"}, "values": {"electron_mass_mₑ": 3.8, "electron_masses_by_direction_mₑ": {"along [1−10]": 1.4, "at 7° from the normal to the ab plane": 18, "at 7° from [110]": "over 50"}, "electron_density_of_states_mass_mₑ": 5.1, "effective_density_of_conduction_states_at_300_K_per_cm3": 2.9e+20, "conduction_bottom_at": "Γ", "distance_to_the_next_conduction_band_eV": 0.91, "hole_mass_mₑ": "over 50", "hole_masses_by_direction_mₑ": {"at 22° from the normal to the ac plane": 32, "at 18° from [101]": "over 50", "at 19° from [10−1]": "over 50"}, "hole_density_of_states_mass_mₑ": 13, "effective_density_of_valence_states_at_300_K_per_cm3": 1.2e+21, "valence_top_at": "zone-boundary point k = (0.5, 0, −0.5)", "distance_to_the_next_valence_band_eV": 0.01}, "ground_state": {"method": "r²SCAN+rVV10", "program": "dft", "energy_above_hull_meV_per_atom": 164, "magnetic_order": "none"}, "notes_on_the_results": {"notes": ["Electrons, whose edge lies at Γ: 1.39 mₑ along [1−10], 17.9 at 7° from the normal to the ab plane and 70 at 7° from [110], with a harmonic mean of 3.79. Their density-of-states mass, with all bands and valleys, is 5.13 mₑ. At the edge's own wavevector, the next band lies 1.15 eV higher. Among the states within 0.1 eV of the edge, that vertical distance falls to about 0.91 eV.", "Holes, whose edge lies at the zone-boundary point k = (0.5, 0, −0.5): 32.2 mₑ at 22° from the normal to the ac plane, 69 at 18° from [101] and 100 at 19° from [10−1], with a harmonic mean of 54. Their density-of-states mass, with all bands and valleys, is 12.9 mₑ. At the edge's own wavevector, the next band lies 0.08 eV lower. Among the states within 0.1 eV of the edge, that vertical distance falls to about 0.01 eV."], "on_the_method": {"known_error": "We have no test on crystals of molecules or on bands as narrow as its electrons' and holes', whose masses depend strongly on the functional, and whose real carriers often hop as small polarons."}}, "run_times": {"this_property": ["r²SCAN+rVV10 single point with band energies, 5 runs (71 atoms, 18 k-points): from 36 s (bands at 42 k-points) to 4.2 min (bands at 320 k-points) on 16 vCPUs (Intel Xeon), summing to 11 min.", "BoltzTraP2, band interpolation and Boltzmann transport (71 atoms, 4 bands, 319 irreducible k-points): 4 s on 4 vCPUs (AMD EPYC).", "Together these used 3.1 vCPU-hours."]}}